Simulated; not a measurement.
{"formula": "Rb2In3", "space_group": "I4/mmm", "property": "dielectric response", "method": {"name": "r²SCAN perturbation theory, at 0 K", "program": "dft", "known_error": "In our tests against measurements, in r²SCAN, electronic permittivities were typically 5% off (81 crystals)."}, "caution": "Some of these results are doubtful; see the notes after them.", "values": {"static_permittivity": null, "electronic_permittivity": null, "ionic_permittivity": null, "refractive_index": null, "principal_refractive_indices": null, "birefringence": null, "reflectance_below_the_gap": null, "electronic_polarisability_Å3_per_formula_unit": null, "static_permittivity_tensor": null, "electronic_permittivity_tensor": null, "born_charges_e": null, "infrared_active_frequencies_cm-1": null, "permittivity_that_each_adds": null, "other_optical_frequencies_cm-1": null, "highest_polar_longitudinal_frequency_cm-1": null}, "structure": {"cell": {"a": 6.914, "c": 15.941}, "sites": [["Rb", "4d", 0, 0.5, 0.25], ["Rb", "4e", 0, 0, 0.3905], ["In", "4e", 0, 0, 0.1468], ["In", "8i", 0.2956, 0, 0]], "relaxed_in": "r²SCAN", "starting_structure": "a calculated one from the Materials Project"}, "ground_state": {"method": "r²SCAN", "program": "dft", "energy_above_hull_meV_per_atom": 0, "magnetic_order": "none"}, "notes_on_the_results": {"notes": ["The k-mesh may be coarse for the vibrations. It wasn't refined further, since a small error in their forces would change the static permittivity by under 4%.", "The numbers that follow are only as calculated, and are too unsure to count as results. In r²SCAN the least direct gap is only 0.28 eV, under our limit of 0.3 eV, below which the response to a field may not be converged.", "Electronic permittivity ε∞, with the ions held: 22.44 in the plane of a and b and 12.63 along c, with a mean of 19.17. Well below the gap and above the vibrations, the mean gives a refractive index of 4.378, and the birefringence is 1.183, with the lower index for a field along c. The least direct gap is only 0.28 eV in r²SCAN, whose gaps are usually too narrow, so the electronic permittivity and the figures that grow with it may be too large. In our tests r²SCAN's ε∞ was 7% above measurement in GaAs, but 29% in Cu₂O, whose band edge has d states.", "Born charges in e, as means over directions: Rb1 +1.05 (principal values +0.80, +0.80 and +1.53), Rb2 +1.13 (principal values +0.89, +1.25 and +1.25), In1 −1.50 (principal values −1.78, −1.78 and −0.94), In2 −0.33 (principal values −0.85, −0.74 and +0.58).", "Static permittivity, with the ions free and the cell held: 26.6 in the plane of a and b and 17.0 along c, with a mean of 23.4. Of the 4.23 that the ions add to the mean permittivity, 1.78 comes from the vibration at 53 cm⁻¹ (kinetic energy 67% Rb and 33% In), 1.45 from that at 56 cm⁻¹ (69% Rb and 31% In) and 0.56 from that at 46 cm⁻¹ (56% In and 44% Rb). The polar vibrations' mean frequency, weighted by what each adds and taken over inverse squares, is 54 cm⁻¹.", "Optical vibrations at Γ, without the longitudinal shift, run from 18 to 200 cm⁻¹, and number 27. The lowest optical vibration's kinetic energy is 63% Rb and 37% In, and the highest one's 100% In. With the field that a long polar wave brings, the polar vibrations reach 137 cm⁻¹ at most, so the highest frequency is still the 200 of one that isn't polar.", "The lowest frequency is too near zero to tell whether the crystal would distort, since for such a vibration a real one under 20 cm⁻¹ can't be told from an imaginary one.", "The remaining notes are on the crystal's structure and ground state.", "In r²SCAN, a gap as narrow as this crystal's is often half the real one, or less."]}, "run_times": {"this_property": ["r²SCAN DFPT Γ-point phonons, permittivity and Born charges with their ground state (10 atoms, 147 k-points, 1,176-point k-mesh for the density and further k-points of its own for the field's response): 2.9 min on 16 vCPUs (AMD EPYC)."]}}